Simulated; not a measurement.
{"formula": "MgAg4", "space_group": "Immm", "property": "orbital make-up of the electronic states", "method": {"name": "r²SCAN, with Löwdin's projections of the states", "program": "our DFT code", "known_error": "In our tests on 61 crystals, our DFT code and VASP agreed within 0.05 eV on a centre and 1 point on a share nine times in ten, but another choice of orbitals often changes a share by 10 to 60% of itself, and typically moves a centre by 0.1 eV, or by 0.3 for an early metal's d and 0.7 for a metal's p."}, "notes": ["Our DFT code projects the states on free atoms' orbitals, made orthogonal by Löwdin's method, and our own script averages over energy, so counts and shares are approximate.", "A shell's centre is the mean energy of the middle 80% of its filled states, over all its element's atoms, and its marks are the means around their 10% and 90% points. Its count includes its share of the bonds, so a formally empty shell has one too.", "Energies are from the Fermi level, and states are counted down to −12 eV. A shell may have gaps between its marks, so its centre is a mean and needn't be a level. Weight in a distant band can pull a mark far out, and the centre too.", "Densities of states are of both spins, and are converged to about 5%, except beside narrow peaks and in dips. Those at the Fermi level are averaged over about 0.1 eV, so beside a steep edge they take in its tail.", "The remaining notes are on the crystal's structure and ground state.", "Another structure of this formula, one from Alexandria in space group I4/m, lies 22 meV per atom below the crystal."], "caution": "Some of these results are doubtful; see the notes after them.", "structure": {"cell": {"a": 3.012, "b": 3.951, "c": 14.714}, "sites": [["Mg", "2a", 0, 0, 0], ["Ag", "4i", 0, 0, 0.2002], ["Ag", "4i", 0, 0, 0.4002]], "relaxed_in": "r²SCAN", "starting_structure": "a calculated one from the Alexandria database"}, "values": {"filled_shells": {"Ag 4d": {"electrons_per_atom": 9.9, "centre_eV": -4.94, "lower_mark_eV": -6.2, "upper_mark_eV": -3.7}}, "states_at_the_fermi_level_per_eV_per_atom": 0.27, "mean_states_per_eV_per_atom_in_ranges_from_the_fermi_level": {"−1.5 to 0 eV": 0.27, "−0.3 to 0 eV": 0.27, "0 to 0.3 eV": 0.27, "0 to 1.5 eV": 0.26}, "shares_at_the_fermi_level_percent": {"Ag 4d": 10, "the rest": 90}, "states_at_the_fermi_level_per_eV_per_atom_of_its_element": {"Ag 4d": 0.034}}, "ground_state": {"method": "r²SCAN", "program": "our DFT code", "energy_above_hull_meV_per_atom": 23, "magnetic_order": "none"}, "notes_on_the_results": {"notes": ["Within 1.5 eV of the Fermi level the density of states, per eV and atom and averaged over about 0.1 eV, is highest (0.29) at −0.50 eV. Within 1.5 eV of the Fermi level it is lowest (0.24) at the lower end of that range.", "The rest of the states lies in shells that aren't named, such as most elements' outer s, or in no orbital, as between the atoms. At the Fermi level it is so large that the named shells are a poor description. Most metals' empty p shells aren't projected on, so their neighbours' counts and shares take in part of that weight."]}, "run_times": {"this_property": ["Our DFT code, r²SCAN single point with density of states (5 atoms, 12×12×12 k-mesh, 22×22×22 k-mesh for the density of states): 27 s on 16 vCPUs (AMD EPYC)."]}}